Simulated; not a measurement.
{"formula": "MgZr3Ti", "space_group": "C2/m", "property": "relaxed structure and formation energy", "method": {"name": "r²SCAN", "program": "dft", "known_error": "On alloys and other crystals with few anions or none in our tests, it missed measured formation enthalpies by 0.05 eV per atom and volumes by 1.5% on average. Its competing phases and elements may have used any of our builds. Put on one zero, their energies agreed within 0.13 meV per atom in nine of ten, but about one magnetic run in fifty ended in another state."}, "notes": ["A learned potential took the relaxation's first steps, and DFT finished it. No distortion of lower symmetry was looked for, except any that an order of spins or orbitals brings, so the crystal may be unstable against one.", "The hull is built from a list of measured and predicted phases of these elements, in the same method. Most of those were relaxed by a learned potential and then loosely by DFT, which in a few left the potential's cell as it was.", "In our tests the cohesive energies of 22 transition metals missed by 0.4 eV per atom on average, and a compound carries its elements' errors in proportion.", "The states at the Fermi level are averaged over about 0.1 eV.", "A label such as Zr1 counts that element's sites, in the structure's order.", "The formation energy is relative to hcp Mg, ω-Zr (lower in r²SCAN than its usual form) and ω-Ti (lower in r²SCAN than its usual form).", "Our list of phases has no other structure of this formula, so none was compared."], "values": {"formation_energy_eV_per_atom": 0.048, "energy_above_hull_meV_per_atom": 57, "cohesive_energy_eV_per_atom": 4.65, "band_gap_eV": 0.0, "states_at_fermi_level_per_eV_per_atom": 0.83, "unenhanced_sommerfeld_coefficient_mJ_per_K2_per_mol_of_atoms": 1.97, "density_g_per_cm3": 5.25, "volume_Å3_per_atom": 21.87, "magnetic_order": "none", "dimensions_of_bonding": 3, "is_polar": false, "nearest_neighbours_Å": {"Zr–Zr": 2.99, "Zr–Ti": 3.01, "Mg–Mg": 3.07}, "neighbours": {"Mg": "3 Mg (1 at 3.07 and 2 at 3.14 Å) and 9 Zr at 3.18 to 3.26 Å [anticuboctahedron]", "Zr1": "8 Zr at 3.09 to 3.15 Å, 3 Ti (2 at 3.12 and 1 at 3.18 Å) and 1 Mg at 3.20 Å [anticuboctahedron]", "Zr2": "5 Zr (1 at 2.99, 2 at 3.09 and 2 at 3.14 Å), 3 Ti (2 at 3.01 and 1 at 3.06 Å) and 4 Mg (2 at 3.23 and 2 at 3.26 Å) [anticuboctahedron]", "Zr3": "6 Zr at 2.99 to 3.47 Å, 2 Ti at 3.05 Å and 4 Mg (2 at 3.18 and 2 at 3.25 Å) [anticuboctahedron]", "Ti": "8 Zr at 3.01 to 3.18 Å and 4 Ti (2 at 3.02 and 2 at 3.14 Å) [anticuboctahedron]"}, "lowest_mixture_of_other_formulas": [{"formula": "MgZr", "space_group": "P4/nmm", "share_of_atoms": 0.4, "formation_energy_eV_per_atom": -0.023, "structure_is_from": "OQMD"}, {"formula": "Zr", "share_of_atoms": 0.4}, {"formula": "Ti", "share_of_atoms": 0.2}], "energy_above_that_mixture_meV_per_atom": 57}, "structure": {"cell": {"a": 19.591, "b": 3.141, "c": 7.349, "beta": 104.71}, "sites": [["Mg", "4i", 0.0185, 0, 0.2156], ["Zr", "4i", 0.1861, 0, 0.3785], ["Zr", "4i", 0.3769, 0, 0.988], ["Zr", "4i", 0.4092, 0, 0.4078], ["Ti", "4i", 0.2168, 0, 0.8243]], "relaxed_in": "r²SCAN", "before_relaxation": {"source": "a calculated one from the Alexandria database", "space_group": "C2/m", "cell": {"a": 19.522, "b": 3.141, "c": 7.366, "beta": 104.53}, "sites": [["Mg", "4i", 0.0183, 0, 0.2163], ["Zr", "4i", 0.1866, 0, 0.3784], ["Zr", "4i", 0.3772, 0, 0.9895], ["Zr", "4i", 0.409, 0, 0.4088], ["Ti", "4i", 0.2169, 0, 0.8254]]}}, "notes_on_the_results": {"notes": ["No lower state came from starting with parallel or opposed spins."]}, "run_times": {"relaxation_and_ground_state": ["The learned potential PET-MAD, first guess at the structure, which DFT may not use (10 atoms): 12 s on 4 vCPUs (AMD EPYC).", "r²SCAN single point, 2 runs (10 atoms): 19 s (192 k-points, light settings) and 21 s (48 k-points, spin-polarised) on 4 vCPUs (AMD EPYC).", "r²SCAN single point, 16 runs: from 10 s (10 atoms, 192 k-points, spin-polarised, light settings) to 37 s (20 atoms, 96 k-points, spin-polarised, light settings) on 16 vCPUs (AMD EPYC), summing to 4.8 min.", "r²SCAN relaxation (10 atoms, 192 k-points, 6 steps): 16 s on 16 vCPUs (AMD EPYC).", "r²SCAN single point with band energies (10 atoms, 225 k-points, bands at 315 k-points): 16 s on 16 vCPUs (AMD EPYC).", "Together these used 89 vCPU-minutes."]}}